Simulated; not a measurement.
{"material": "amorphous SiO₂/largely crystalline HfO₂ with an oxide layer of 75% Ti and 25% Ge", "family": "dipole layers between amorphous silica and largely crystalline hafnia", "design": {"dopant": "Ti", "codopant": "Ge", "share": 25}, "added_cations_1e14_per_cm2": {"Ge": 1.81, "Ti": 5.44}, "method": "Learned potentials made this structure. NEP89 quenched the two films, and PET-MAD relaxed them, and then, with every mass set to 25 u, melted the middle of the stack at 5000 K, held it at 3200 K for 4.5 ps, cooled it to 1400 K in 9 ps and then to 100 K, and relaxed it. r²SCAN at 500 eV (PAW, Γ point, dipole correction) then relaxed it for up to 12 steps, towards 0.12 eV/Å. Atoms tagged 0 stayed where the potentials put them, and those tagged 2 moved as one body. The undoped stacks' and crystalline oxides' values were calculated beforehand in the DFT code, with the same PAW files. A threshold shift is the vacuum step of a blank, which is the same stack with a layer of HfO₂, less this stack's.", "check_against_measurements": "This method missed its check: for six elements, differences between mean shifts were 0.32 V off, where 0.25 was allowed and predicting no change gives 0.44. That supports a large change's direction, and not its size. The other quantities are unchecked. No measured shift was compared for Ge. Measured with Ti alone, in other stacks: about +0.25 V for 1 nm of its oxide (Maeng et al., Applied Physics Letters 96, 082905, 2010).", "limits": "There is no silicon channel, gate metal or fixed charge, and the layer was put at the interface by hand. The potentials have no explicit long-range electrostatics. PET-MAD's energies favour large dipoles more than r²SCAN's do, so it probably exaggerates differences between layers. The slab's free faces can set its gap. The melt's height is fixed by an assumed volume for each oxide, which the added thickness mostly repeats.", "note": "This is one small glass. Its step scatters from glass to glass by 0.6 to 1.2 V, depending on the layer, so only the mean of many is a prediction. A state's shares are as the DFT code divides it among the atoms, and another division would give other shares.", "zero_of_the_shifts": "The blank only adds HfO₂ to HfO₂, which should shift nothing, yet its vacuum step lies 0.26 ± 0.05 V from that of the stack with no layer, for an unknown cause. So the zero of these shifts is unsure by about that much, and those from the blank were mostly more negative than the measured ones. This layer's mean shift is negative from the blank and positive from the stack with no layer, so the calculation doesn't show which way it moves a threshold.", "threshold_shift_of_all_cells_V": {"mean": -0.078, "standard_error": 0.054, "cells": 124, "mean_from_the_stack_with_no_layer": 0.187}, "r2SCAN": {"vacuum_step_hafnia_less_silica_eV": -0.744, "slab_gap_eV": 2.675, "highest_filled_state_shares": {"O": 0.96, "Si": 0.0, "Hf": 0.04, "Ti": 0.0, "Ge": 0.0}, "lowest_empty_state_shares": {"O": 0.21, "Si": 0.01, "Hf": 0.03, "Ti": 0.75, "Ge": 0.01}, "threshold_shift_V": -0.651, "largest_force_left_eV_per_angstrom": 0.106, "dopants": {"Ge": {"effective_coordination_number": 4.0, "oxygen_bond_angstrom": 1.764, "share_of_its_oxygens_on_Si": 0.62, "share_of_its_oxygens_on_Hf": 0.25}, "Ti": {"effective_coordination_number": 4.72, "oxygen_bond_angstrom": 1.9, "share_of_its_oxygens_on_Si": 0.24, "share_of_its_oxygens_on_Hf": 0.72}}, "Si_O_Si_bridges": 41, "oxygens_on_one_Si": 14, "O_O_bonds": 0}, "structure_from_the_learned_potentials": {"cell_angstrom": [10.5, 10.5, 29.0], "elements": "O O Si O Si O O O O O Si Si O O O O O O O Si O O Si O O O O O Si O O O O Si O Si O Si O O Si O O O Si O O O Si O Si Si Si Si Si O O O O O O O O O Si Si Si Si O Si O Si O O O Hf O O O O O O O Hf Hf O O O O O Hf Hf O O O O O O Hf Hf O O Hf O Hf O O Hf Hf O Hf Hf O O Hf O Hf O O Hf O O O O O O Hf O Hf O O Hf O O O Hf O Hf Hf O O Hf Hf O O Ti Ti O O Ti O O Ge Ti O O O Ti Ge O Ti O O O O O O O", "tags": "111011001000011111000100110010101011101010011011010000000011000001111111212212121112222111212211112111111221122112221222212122221122111211222112111111111111111111111111", "positions_angstrom": [[2.341, 3.508, 11.752], [10.194, 4.275, 9.36], [1.308, 0.625, 9.274], [2.556, 7.418, 8.689], [1.69, 2.898, 13.1], [3.872, 9.836, 16.8], [2.048, 0.667, 7.862], [3.734, 3.728, 5.928], [1.317, 9.589, 9.806], [0.396, 8.59, 7.644], [4.088, 7.032, 8.339], [5.14, 9.681, 6.81], [4.251, 5.845, 7.251], [2.085, 9.416, 12.452], [3.994, 9.31, 14.152], [8.01, 3.595, 12.72], [0.212, 7.242, 9.86], [1.235, 5.799, 11.778], [7.866, 5.01, 7.539], [4.957, 4.532, 6.613], [5.914, 10.472, 8.011], [8.187, 0.05, 9.36], [1.022, 4.642, 8.502], [4.654, 8.32, 7.549], [8.924, 2.486, 10.639], [6.375, 9.109, 10.267], [7.579, 8.41, 7.84], [7.849, 2.363, 8.279], [9.117, 2.698, 13.516], [9.134, 9.117, 5.768], [0.099, 2.613, 12.881], [1.551, 3.405, 7.59], [7.421, 4.366, 9.863], [1.189, 8.236, 8.992], [6.66, 9.916, 12.866], [10.429, 6.629, 11.333], [4.842, 8.055, 11.949], [7.139, 3.821, 8.359], [3.831, 5.603, 11.621], [9.204, 5.132, 5.396], [2.438, 4.972, 11.132], [6.347, 9.361, 5.734], [3.873, 10.435, 6.136], [2.254, 4.946, 9.518], [5.617, 9.458, 11.666], [7.524, 7.031, 5.653], [6.374, 5.995, 12.04], [2.129, 1.265, 10.515], [2.306, 0.413, 6.278], [1.923, 3.91, 14.323], [7.704, 5.474, 5.991], [7.001, 9.549, 8.834], [0.225, 5.644, 5.784], [2.143, 3.384, 6.048], [7.676, 8.526, 6.214], [5.615, 3.677, 7.83], [6.231, 4.824, 5.584], [2.024, 1.841, 5.545], [4.999, 6.704, 9.645], [10.372, 1.261, 8.944], [0.423, 7.21, 5.328], [0.58, 5.734, 7.378], [1.295, 9.807, 5.613], [1.266, 4.502, 5.219], [0.193, 8.676, 6.053], [5.068, 6.58, 11.28], [8.94, 4.14, 10.422], [8.822, 1.531, 9.31], [9.215, 5.475, 11.37], [7.767, 10.319, 13.998], [0.596, 6.208, 15.721], [2.551, 8.691, 13.821], [9.002, 6.881, 21.946], [4.255, 4.702, 15.469], [7.253, 9.634, 23.72], [5.505, 8.345, 23.34], [3.919, 0.336, 19.935], [2.007, 4.361, 21.756], [2.49, 1.481, 13.266], [3.757, 1.951, 23.778], [7.208, 2.548, 16.404], [5.368, 5.741, 17.776], [3.455, 5.549, 19.993], [9.009, 3.102, 23.344], [0.254, 0.517, 22.245], [5.511, 4.353, 21.759], [0.258, 1.951, 23.773], [7.271, 9.124, 17.87], [0.088, 0.109, 20.139], [2.379, 2.356, 18.983], [9.003, 8.346, 23.338], [0.098, 6.635, 17.727], [3.75, 9.635, 23.714], [7.254, 7.193, 23.766], [4.312, 2.602, 17.325], [1.952, 5.325, 17.811], [4.947, 7.962, 18.974], [7.175, 8.348, 20.251], [7.254, 5.762, 22.24], [7.492, 1.083, 17.886], [7.374, 0.4, 19.968], [9.602, 8.018, 16.437], [5.648, 9.708, 19.673], [1.53, 9.118, 15.13], [8.924, 9.39, 19.672], [3.752, 7.195, 23.766], [3.754, 4.39, 23.712], [1.89, 4.247, 19.641], [10.14, 7.55, 14.44], [0.25, 9.636, 23.71], [3.753, 5.764, 22.24], [6.921, 6.976, 18.81], [7.421, 5.501, 20.012], [7.259, 1.949, 23.781], [3.755, 0.517, 22.252], [0.256, 4.392, 23.707], [3.583, 6.621, 18.296], [5.508, 9.604, 21.761], [2.005, 6.884, 21.942], [5.509, 3.099, 23.346], [2.007, 1.631, 21.958], [9.365, 4.988, 17.701], [5.504, 6.877, 21.95], [0.284, 5.568, 19.932], [2.002, 9.607, 21.756], [9.007, 4.356, 21.756], [2.007, 3.103, 23.342], [5.508, 1.628, 21.964], [2.447, 5.6, 15.21], [8.19, 2.801, 18.669], [9.005, 1.632, 21.96], [7.256, 0.514, 22.253], [0.153, 3.027, 19.826], [3.73, 6.962, 16.237], [1.821, 8.001, 17.882], [2.003, 8.347, 23.335], [5.569, 0.58, 18.085], [5.333, 3.012, 15.737], [0.254, 5.766, 22.234], [7.259, 4.39, 23.714], [8.999, 9.607, 21.759], [0.42, 1.394, 18.662], [9.048, 4.296, 19.685], [0.255, 7.196, 23.762], [2.331, 7.097, 13.841], [8.942, 3.462, 16.658], [5.085, 9.996, 15.384], [6.508, 4.907, 14.856], [4.954, 1.264, 14.909], [3.647, 1.154, 18.247], [9.282, 0.168, 18.024], [9.232, 3.561, 14.886], [2.823, 0.434, 11.899], [7.485, 5.266, 13.314], [8.667, 6.324, 14.125], [10.244, 2.368, 16.991], [4.513, 0.145, 11.517], [7.751, 8.467, 16.209], [2.175, 9.324, 16.785], [8.533, 1.186, 13.681], [5.571, 6.258, 15.968], [1.841, 0.352, 17.582], [9.256, 7.552, 18.939], [8.721, 9.074, 14.378], [7.361, 6.72, 16.805], [10.206, 7.744, 12.445], [5.986, 8.099, 15.395], [7.062, 10.388, 15.527]]}, "structure_after_r2SCAN": {"cell_angstrom": [10.5, 10.5, 29.0], "elements": "O O Si O Si O O O O O Si Si O O O O O O O Si O O Si O O O O O Si O O O O Si O Si O Si O O Si O O O Si O O O Si O Si Si Si Si Si O O O O O O O O O Si Si Si Si O Si O Si O O O Hf O O O O O O O Hf Hf O O O O O Hf Hf O O O O O O Hf Hf O O Hf O Hf O O Hf Hf O Hf Hf O O Hf O Hf O O Hf O O O O O O Hf O Hf O O Hf O O O Hf O Hf Hf O O Hf Hf O O Ti Ti O O Ti O O Ge Ti O O O Ti Ge O Ti O O O O O O O", "tags": "111011001000011111000100110010101011101010011011010000000011000001111111212212121112222111212211112111111221122112221222212122221122111211222112111111111111111111111111", "positions_angstrom": [[2.223, 3.549, 11.834], [10.183, 4.259, 9.341], [1.264, 0.63, 9.247], [2.556, 7.418, 8.689], [1.524, 2.914, 13.146], [3.562, 9.909, 16.736], [2.048, 0.667, 7.862], [3.734, 3.728, 5.928], [1.348, 9.599, 9.787], [0.396, 8.59, 7.644], [4.088, 7.032, 8.339], [5.14, 9.681, 6.81], [4.251, 5.845, 7.251], [1.856, 9.428, 12.423], [3.718, 9.327, 14.13], [7.882, 3.63, 12.547], [0.187, 7.269, 9.847], [1.205, 5.88, 11.773], [7.866, 5.01, 7.539], [4.957, 4.532, 6.613], [5.914, 10.472, 8.011], [8.169, 0.041, 9.391], [1.022, 4.642, 8.502], [4.654, 8.32, 7.549], [8.954, 2.466, 10.618], [6.284, 9.142, 10.244], [7.579, 8.41, 7.84], [7.849, 2.363, 8.279], [8.918, 2.747, 13.442], [9.134, 9.117, 5.768], [-0.066, 2.652, 12.906], [1.551, 3.405, 7.59], [7.411, 4.348, 9.862], [1.189, 8.236, 8.992], [6.449, 9.996, 12.818], [10.374, 6.654, 11.313], [4.725, 8.064, 11.916], [7.139, 3.821, 8.359], [3.789, 5.589, 11.638], [9.204, 5.132, 5.396], [2.378, 4.989, 11.166], [6.347, 9.361, 5.734], [3.873, 10.435, 6.136], [2.231, 4.933, 9.546], [5.456, 9.483, 11.606], [7.524, 7.031, 5.653], [6.32, 6.036, 12.016], [1.963, 1.319, 10.531], [2.306, 0.413, 6.278], [1.71, 3.896, 14.401], [7.704, 5.474, 5.991], [7.001, 9.549, 8.834], [0.225, 5.644, 5.784], [2.143, 3.384, 6.048], [7.676, 8.526, 6.214], [5.615, 3.677, 7.83], [6.231, 4.824, 5.584], [2.024, 1.841, 5.545], [4.979, 6.688, 9.646], [10.328, 1.218, 8.848], [0.423, 7.21, 5.328], [0.58, 5.734, 7.378], [1.295, 9.807, 5.613], [1.266, 4.502, 5.219], [0.193, 8.676, 6.053], [4.999, 6.589, 11.277], [8.932, 4.127, 10.421], [8.809, 1.518, 9.295], [9.213, 5.472, 11.333], [7.542, 10.386, 13.956], [0.242, 6.232, 15.695], [2.271, 8.714, 13.814], [8.671, 6.961, 21.85], [4.013, 4.808, 15.395], [6.921, 9.713, 23.624], [5.174, 8.424, 23.244], [3.596, 0.424, 19.832], [1.676, 4.441, 21.66], [2.293, 1.476, 13.275], [3.425, 2.031, 23.683], [6.897, 2.623, 16.325], [5.093, 5.819, 17.721], [3.135, 5.622, 19.912], [8.678, 3.182, 23.248], [-0.077, 0.597, 22.15], [5.179, 4.432, 21.664], [-0.073, 2.031, 23.677], [6.976, 9.207, 17.794], [-0.231, 0.2, 20.041], [2.072, 2.449, 18.864], [8.672, 8.425, 23.243], [-0.215, 6.704, 17.681], [3.419, 9.715, 23.618], [6.923, 7.273, 23.671], [3.984, 2.654, 17.165], [1.719, 5.362, 17.65], [4.644, 8.052, 18.898], [6.856, 8.439, 20.174], [6.923, 5.842, 22.144], [7.177, 1.149, 17.794], [7.056, 0.479, 19.869], [9.333, 8.105, 16.402], [5.328, 9.795, 19.593], [1.227, 9.209, 15.081], [8.603, 9.478, 19.588], [3.42, 7.275, 23.67], [3.423, 4.47, 23.616], [1.589, 4.316, 19.545], [9.925, 7.618, 14.395], [-0.081, 9.716, 23.615], [3.422, 5.844, 22.144], [6.635, 7.062, 18.736], [7.118, 5.582, 19.926], [6.927, 2.029, 23.685], [3.424, 0.597, 22.156], [-0.075, 4.472, 23.612], [3.326, 6.704, 18.243], [5.177, 9.683, 21.666], [1.674, 6.963, 21.846], [5.178, 3.179, 23.251], [1.676, 1.711, 21.862], [9.03, 5.068, 17.628], [5.173, 6.957, 21.854], [-0.017, 5.647, 19.784], [1.671, 9.687, 21.66], [8.676, 4.436, 21.661], [1.676, 3.183, 23.246], [5.176, 1.708, 21.869], [2.133, 5.604, 15.337], [7.887, 2.868, 18.584], [8.674, 1.711, 21.864], [6.925, 0.594, 22.157], [-0.147, 3.109, 19.738], [3.464, 7.038, 16.194], [1.529, 8.053, 17.817], [1.672, 8.427, 23.24], [5.256, 0.658, 17.989], [5.049, 3.078, 15.622], [-0.078, 5.846, 22.138], [6.928, 4.469, 23.619], [8.667, 9.686, 21.664], [0.09, 1.479, 18.567], [8.73, 4.357, 19.597], [-0.076, 7.276, 23.666], [1.988, 7.131, 13.924], [8.621, 3.563, 16.566], [4.814, 10.058, 15.335], [6.273, 4.939, 14.801], [4.728, 1.305, 14.809], [3.329, 1.228, 18.14], [8.973, 0.257, 17.926], [8.895, 3.678, 14.778], [2.632, 0.435, 11.897], [7.331, 5.252, 13.326], [8.447, 6.398, 14.087], [9.931, 2.482, 16.88], [4.306, 0.126, 11.459], [7.5, 8.546, 16.15], [1.869, 9.392, 16.731], [8.323, 1.248, 13.648], [5.295, 6.339, 15.896], [1.512, 0.418, 17.512], [8.927, 7.632, 18.869], [8.492, 9.14, 14.322], [7.078, 6.798, 16.726], [10.054, 7.763, 12.409], [5.718, 8.177, 15.327], [6.821, 10.453, 15.471]]}, "run_times": ["melt and quench of 2 cells with the learned potential PET-MAD, 64 runs (168 atoms): 2,078 to 5,121 s each on 4 vCPUs (AMD EPYC, Intel Xeon).", "r²SCAN relaxation, 128 runs (168 atoms): 101 to 669 s each on 16 vCPUs (AMD EPYC, Intel Xeon).", "HSE06 single point, 4 runs (168 atoms): 376 to 597 s each on 16 vCPUs (AMD EPYC)."]}